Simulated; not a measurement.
{"defect": "a vacancy of C", "place": "6.4 Å into the 4H-SiC from interface 1, the Si face, (0001), of 4H-SiC under SiO₂", "stack": "SiO₂ on the polar faces of 4H-SiC (model 3)", "series": ["the C vacancy in a stack of SiO₂ on the polar faces of 4H-SiC (model 3), by its depth at interface 1, the Si face, (0001), of 4H-SiC under SiO₂"], "model": "The clean cell has 280 atoms and is 11.1 × 11.1 Å in the plane. It repeats 15 Å of 4H-SiC and 12 Å of amorphous SiO₂, with no vacuum. In the plane the 4H-SiC has r²SCAN's lattice constant (a = 3.078 Å). The film is one small, fully bonded network of about 2.2 g/cm³, which stands in for the glass. Interface 1 has 11 Si–O bonds to the film, with one C adatom on a hollow between three Si (the H3 site). Interface 2 has six C–Si and three C–O bonds to the film. The cell is one of 48 networks that were annealed by switching bonds under a model of springs, with eight H atoms on chosen sorts of site. The learned potential PET-MAD relaxed the lowest, and r²SCAN chose among eight for a low energy, a clean gap, a small field in the channel and a usual density. The cell was aged until 47 anneals and pushes with PET-MAD proposed nothing that r²SCAN put 0.01 eV lower. r²SCAN then relaxed its atoms and its period. A real interface has many local structures, and this is only one.", "method": "Plane-wave PAW DFT in our DFT code, with waves that fade out about a cutoff of 510 eV and end at 561, the one k-point (¼, ¼, ¼) and 0.01 eV of Gaussian smearing. The meta-GGA r²SCAN and the screened hybrid HSE06 each relaxed all the atoms, at a fixed lattice. The learned potential PET-MAD, which knows no charge, relaxed 78 starts near this site and proposed 32 forms. Rough neutral single points, and then the relaxed states' orbitals, suggested which charges could be stable with the Fermi level between about -0.2 and 3.4 eV on HSE06's scale below. No charge past ±4 was tried, nor past ±2 in a cell that differs from the clean one only by an O atom or an added H. r²SCAN relaxed the likeliest forms, and some that were built by rule, with the charge +4, +3, +2, +1, 0, −1, −2, −3 or −4. In each charge that it held, it also relaxed any new form among the lowest two that another learned potential found from those forms and 32 or more distortions. That search had two rounds, whose starts and forms are counted together, repeats included. The second had more and other distortions, and handed up to twice as many forms to r²SCAN. HSE06 relaxed the lowest of them and further starts, with the charge +2, +1, 0, −1 or −2. Each charge's lowest state was then solved again, in every functional, with a free spin and a search for lower electronic states. A charge counts only if it stays at the defect. Its periodic images are removed by this study's own solution of Komsa and Pasquarello's model, with a Gaussian charge and a fitted dipole between layers of calculated permittivity, lined up at the far atoms. As a check, HSE06 relaxed each state again in a cell of twice the area, without that search. A layer's band edges are calculated apart, in the same functional on a k-mesh, and lined up by the potential at its inner atoms. They are the bulk material's, and lack a thin layer's confinement, though a monolayer's are those of the lone sheet. A crystal's have r²SCAN's shift from spin–orbit coupling, which nothing else has, and a glass's lie in the tails of its bands. No energy has vibrations or temperature.", "known_errors": "Against 10 measured levels of dangling bonds at Si and SiC under SiO₂, HSE06 was 0.58 eV off on average (28% of the gap). That failed our check, as it did no better between like cases than predicting no change. On Si its +1/0 levels were on average 0.31 eV too low (28%), and its 0/−1 levels 0.13 eV too high (12%). On SiC those of a C adatom over a second-layer C, which may not be the measured centre, were 2.01 eV too high (62%). On the hollow site, which was tried afterwards, its +1/0 level was 0.43 eV too low (13%), and its 0/−1 level 0.92 eV too high (28%). Against 46 measured levels of main-group defects in bulk crystals, placed in the middle of such stacks' channels, HSE06 gave a value for 43, and was 0.13 eV off on average (7% of the gap). That missed our marks, but beat predicting no change between like cases. Against 24 measured levels of transition metals placed likewise, HSE06 was 0.18 eV off on average (13% of the gap). That passed our check. Against 9 measured levels in insulators, which are less surely assigned, HSE06 gave a value for 7, and was 0.54 eV off on average (8% of the insulator's calculated gap), mostly too low. That missed our marks, but beat predicting no change between like cases. Against 36 measured valence offsets at insulators, HSE06 was 0.73 eV off on average (36% of their size), mostly too low. That missed our marks, but beat predicting no change between like cases. HSE06's isotropic hyperfine couplings were a median of 22% from 9 measured ones. That missed our marks, but beat predicting no change between like cases. This stack's HSE06 barrier for holes from 4H-SiC into amorphous SiO₂, at its (0001) face, is 0.30 eV (11%) under the median of 4 laboratories' measurements, which span 1.1 eV. This stack's HSE06 barrier for electrons from the valence edge of 4H-SiC into amorphous SiO₂, at its (0001) face, is 1.05 eV (18%) under one laboratory's measurement. A 4×4 k-mesh moved r²SCAN's formation energies of seven defects by up to 0.03 eV (about 1%) in a stack on Si that is 12 Å wide, and a Si vacancy's by 0.18 eV (about 5%) in one of 11 Å. The search for forms had one round unless the method says two, and it can miss a lower one, above all in a glass. After one round, a harder search put some charge over 0.1 eV lower in r²SCAN in 18 of 70 random defects, by 0.55 eV on average (19% of those formation energies) and up to 1.3. After two, a third round did so in 8 of 50 others, by 0.47 eV on average (23% of those formation energies) and up to 1.0. A state with fewer than two unpaired electrons had our DFT code's light search for lower electronic states, and its standard one lowered none of 180 such states. In 139 defects, VASP's r²SCAN levels on the same structures differed by 0.02 eV on average (0.8% of the first layer's HSE06 gap).", "conventions": "Edges, levels and orbitals count from each functional's own valence edge of 4H-SiC, where that layer comes nearest to the defect. A formation energy has the Fermi level there, and exchanges atoms with graphite. A solid element has its r²SCAN structure, a dense k-mesh, and no spin unless it's Cr, Mn, Fe, Co or Ni. Atoms keep their numbers in the clean stack. The near atoms' places count from the defect's centre, with z across the layers. Each is at its periodic image nearest that, so a bond may cross the cell's edge. An IAO charge is an atom's charge in our DFT code's intrinsic atomic orbitals. A distortion includes any shift of whole layers against each other, which so small a cell can exaggerate.", "the_site_in_the_clean_stack_in_HSE06": {"atoms": [{"atom": "C98", "bonds_angstrom": ["Si 1.884", "Si 1.885", "Si 1.892", "Si 1.896"], "bond_angles_degrees": [108.4, 109.2, 109.5, 109.7, 109.8, 110.2], "iao_charge": -1.06}], "distances_between_its_neighbours_angstrom": [3.06, 3.08, 3.08, 3.09, 3.1, 3.1]}, "band_edges_eV": {"HSE06": {"4H-SiC": {"valence": 0.0, "conduction": 3.13}, "amorphous SiO₂": {"valence": -2.43, "conduction": 5.04}}, "HISS": {"4H-SiC": {"valence": 0.0, "conduction": 3.67}, "amorphous SiO₂": {"valence": -2.8, "conduction": 5.74}}, "TASK": {"4H-SiC": {"valence": 0.0, "conduction": 2.96}, "amorphous SiO₂": {"valence": -2.2, "conduction": 6.29}}, "r²SCAN": {"4H-SiC": {"valence": 0.0, "conduction": 2.6}, "amorphous SiO₂": {"valence": -2.0, "conduction": 4.37}}, "G₀W₀ from HSE06, in the bulk crystal, on HSE06's scale, with no like correction to the defect's levels": {"known_error": "G₀W₀'s edges aren't shown to be better than the hybrids'. It has no vertex terms or vibrations, its gap of Si is 1.41 eV, or 26% over the 1.12 measured at room temperature, and a start from r²SCAN made seven crystals' gaps 6 to 15% narrower.", "4H-SiC": {"valence": -0.68, "conduction": 3.01}}}, "lowest held charges as the Fermi level rises through the gap of 4H-SiC": {"HSE06": ["+2", "+1", "0", "−1", "−2"], "HISS": ["+2", "+1", "0", "−1", "−2"], "TASK": ["+2", "+1", "0", "−2"], "r²SCAN": ["+2", "+1", "0", "−1", "−2"]}, "charge_transition_levels": [{"charges": "+2/+1", "eV": {"HSE06": 1.52, "HISS": 1.86, "TASK": 1.28, "r²SCAN": 1.11}, "against 4H-SiC": {"in the gap": ["HSE06", "HISS", "TASK", "r²SCAN"]}, "in_HSE06": {"both_charges_can_be_the_lowest": true, "from the edges of 4H-SiC, eV": {"over_valence": 1.52, "under_conduction": 1.61}, "from the edges of amorphous SiO₂, eV": {"over_valence": 3.96, "under_conduction": 3.52}, "at the fixed atoms of charge +2": {"vertical_level_eV": 2.06, "relaxation_energy_eV": 0.53}, "at the fixed atoms of charge +1": {"vertical_level_eV": 0.87, "relaxation_energy_eV": 0.66}, "eV in a cell of twice the area": 1.5}}, {"charges": "+1/0", "eV": {"HSE06": 1.6, "HISS": 1.97, "TASK": 1.33, "r²SCAN": 1.33}, "against 4H-SiC": {"in the gap": ["HSE06", "HISS", "TASK", "r²SCAN"]}, "in_HSE06": {"both_charges_can_be_the_lowest": true, "mass_weighted_distortion_angstrom_root_u": 2.2, "from the edges of 4H-SiC, eV": {"over_valence": 1.6, "under_conduction": 1.53}, "from the edges of amorphous SiO₂, eV": {"over_valence": 4.04, "under_conduction": 3.44}, "at the fixed atoms of charge +1": {"vertical_level_eV": 2.26, "relaxation_energy_eV": 0.65}, "at the fixed atoms of charge 0": {"vertical_level_eV": 0.89, "relaxation_energy_eV": 0.71}, "eV in a cell of twice the area": 1.61}}, {"charges": "0/−1", "eV": {"HSE06": 2.72, "HISS": 3.11, "TASK": 2.53, "r²SCAN": 2.25}, "against 4H-SiC": {"in the gap": ["HSE06", "HISS", "TASK", "r²SCAN"]}, "in_HSE06": {"both_charges_can_be_the_lowest": true, "mass_weighted_distortion_angstrom_root_u": 1.8, "from the edges of 4H-SiC, eV": {"over_valence": 2.72, "under_conduction": 0.42}, "from the edges of amorphous SiO₂, eV": {"over_valence": 5.15, "under_conduction": 2.32}, "at the fixed atoms of charge 0": {"vertical_level_eV": 3.22, "relaxation_energy_eV": 0.5}, "at the fixed atoms of charge −1": {"vertical_level_eV": 2.15, "relaxation_energy_eV": 0.56}, "eV in a cell of twice the area": 2.75}}, {"charges": "−1/−2", "eV": {"HSE06": 2.83, "HISS": 3.3, "TASK": 2.37, "r²SCAN": 2.41}, "against 4H-SiC": {"in the gap": ["HSE06", "HISS", "TASK", "r²SCAN"]}, "in_HSE06": {"both_charges_can_be_the_lowest": true, "mass_weighted_distortion_angstrom_root_u": 3.3, "note": "The two charges differ in their bonds, so the distortion and any relaxation energy include that rebonding, which may have a barrier.", "from the edges of 4H-SiC, eV": {"over_valence": 2.83, "under_conduction": 0.3}, "from the edges of amorphous SiO₂, eV": {"over_valence": 5.27, "under_conduction": 2.21}, "at the fixed atoms of charge −1": {"vertical_level_eV": 3.57, "relaxation_energy_eV": 0.73}, "at the fixed atoms of charge −2": {"vertical_level_eV": 2.18, "relaxation_energy_eV": 0.65}, "eV in a cell of twice the area": 2.91}}], "U = E(q+1) + E(q−1) − 2E(q), in eV, by q": {"+1": {"HSE06": 0.08, "HISS": 0.11, "TASK": 0.05, "r²SCAN": 0.22}, "0": {"HSE06": 1.11, "HISS": 1.14, "TASK": 1.2, "r²SCAN": 0.92}, "−1": {"HSE06": 0.12, "HISS": 0.19, "TASK": -0.16, "r²SCAN": 0.16}}, "charge_states": [{"charge": "+2", "formation_energy_eV": {"HSE06": 1.57, "HISS": 1.35, "r²SCAN": 2.32}, "in_HSE06": {"net_spin_moment_mu_B": 0, "atoms": [{"atom": "Si114", "bonds_angstrom": {"C129": 1.829, "C100": 1.85, "C97": 1.855}, "bond_angles_degrees": [111.2, 111.4, 114.0], "iao_charge": 0.87, "iao_charge_in_the_clean_stack": 1.06}, {"atom": "Si83", "bonds_angstrom": {"C71": 1.834, "C68": 1.837, "C65": 1.838}, "bond_angles_degrees": [114.2, 114.5, 114.9], "iao_charge": 0.95, "iao_charge_in_the_clean_stack": 1.06}, {"atom": "Si115", "bonds_angstrom": {"C130": 1.829, "C103": 1.841, "C101": 1.844}, "bond_angles_degrees": [112.6, 113.1, 114.4], "iao_charge": 0.91, "iao_charge_in_the_clean_stack": 1.05}, {"atom": "Si112", "bonds_angstrom": {"C95": 1.835, "C127": 1.837, "C94": 1.838}, "bond_angles_degrees": [113.6, 113.7, 114.6], "iao_charge": 0.93, "iao_charge_in_the_clean_stack": 1.05}], "distances_across_the_defect_angstrom": {"Si114–Si83": 3.25, "Si114–Si115": 3.26, "Si114–Si112": 3.3, "Si115–Si112": 3.34, "Si83–Si115": 3.34, "Si83–Si112": 3.38}, "largest_move_of_a_host_atom_angstrom": {"within 5 Å": 0.17, "beyond": 0.05}, "localised_orbitals": [{"eV": 1.93, "spin": "both", "filling": 0.0, "share_on_the_near_atoms": 0.72, "largest_shares": {"Si112": 0.28, "Si115": 0.07, "Si83": 0.07, "Si114": 0.05}}, {"eV": 2.01, "spin": "both", "filling": 0.0, "share_on_the_near_atoms": 0.72, "largest_shares": {"Si115": 0.24, "Si114": 0.1, "Si83": 0.1, "C130": 0.04}}, {"eV": 2.22, "spin": "both", "filling": 0.0, "share_on_the_near_atoms": 0.71, "largest_shares": {"Si83": 0.2, "Si114": 0.2, "C68": 0.05, "C129": 0.05}}], "included_correction_for_periodic_images_eV": 0.32, "near_atoms_angstrom": {"Si114": [1.36, -1.29, 0.62], "Si115": [0.48, 1.85, 0.68], "Si83": [0.02, -0.01, -2.06], "Si112": [-1.85, -0.54, 0.72], "C129": [1.28, -1.22, 2.44], "C68": [-1.27, 1.23, -2.48], "C101": [-0.86, 2.93, 0.02], "C95": [-2.97, 0.74, 0.03], "C94": [-2.12, -2.21, 0.01], "C71": [1.73, 0.49, -2.49], "C97": [0.84, -2.96, -0.02], "C65": [-0.42, -1.74, -2.5], "Si143": [0.0, 0.0, 3.08], "C130": [0.45, 1.73, 2.5], "C103": [2.15, 2.21, 0.01], "C100": [3.0, -0.72, -0.01], "C127": [-1.73, -0.5, 2.55]}}, "change of HSE06's formation energy in a cell of twice the area, eV": -0.02}, {"charge": "+1", "formation_energy_eV": {"HSE06": 3.09, "HISS": 3.21, "r²SCAN": 3.43}, "in_HSE06": {"net_spin_moment_mu_B": 1, "atoms": [{"atom": "Si114", "bonds_angstrom": {"C100": 1.861, "C97": 1.867, "C129": 1.886}, "bond_angles_degrees": [107.3, 107.4, 114.4], "iao_charge": 0.8, "iao_charge_in_the_clean_stack": 1.06}, {"atom": "Si83", "bonds_angstrom": {"C71": 1.854, "C65": 1.861, "C68": 1.906}, "bond_angles_degrees": [108.7, 109.4, 114.3], "iao_charge": 0.82, "iao_charge_in_the_clean_stack": 1.06}, {"atom": "Si115", "bonds_angstrom": {"C130": 1.836, "C101": 1.849, "C103": 1.883}, "bond_angles_degrees": [110.2, 111.4, 112.9], "iao_charge": 0.86, "iao_charge_in_the_clean_stack": 1.05}, {"atom": "Si112", "bonds_angstrom": {"C95": 1.846, "C127": 1.849, "C94": 1.887}, "bond_angles_degrees": [110.3, 111.4, 113.8], "iao_charge": 0.82, "iao_charge_in_the_clean_stack": 1.05}], "distances_across_the_defect_angstrom": {"Si114–Si83": 2.93, "Si115–Si112": 3.12, "Si114–Si115": 3.19, "Si83–Si115": 3.22, "Si114–Si112": 3.23, "Si83–Si112": 3.28}, "largest_move_of_a_host_atom_angstrom": {"within 5 Å": 0.13, "beyond": 0.05}, "hirshfeld_spins": {"Si112": 0.17, "Si83": 0.14, "Si114": 0.12, "Si115": 0.11}, "hyperfine_couplings_MHz": [{"atom": "Si112", "isotope": "Si-29", "isotropic": -157.5, "principal_values": [-204.3, -135.2, -133.1]}, {"atom": "Si83", "isotope": "Si-29", "isotropic": -116.5, "principal_values": [-152.2, -99.8, -97.5]}, {"atom": "Si114", "isotope": "Si-29", "isotropic": -96.5, "principal_values": [-123.3, -83.8, -82.2]}, {"atom": "Si115", "isotope": "Si-29", "isotropic": -72.6, "principal_values": [-97.1, -61.2, -59.4]}], "localised_orbitals": [{"eV": 1.0, "spin": "up", "filling": 1.0, "share_on_the_near_atoms": 0.79, "largest_shares": {"Si112": 0.15, "Si83": 0.13, "Si114": 0.11, "Si115": 0.1}}, {"eV": 2.17, "spin": "down", "filling": 0.0, "share_on_the_near_atoms": 0.75, "largest_shares": {"Si112": 0.13, "Si115": 0.13, "Si83": 0.13, "Si114": 0.12}}, {"eV": 2.32, "spin": "up", "filling": 0.0, "share_on_the_near_atoms": 0.72, "largest_shares": {"Si115": 0.22, "Si112": 0.17, "C103": 0.05, "C94": 0.05}}, {"eV": 2.52, "spin": "down", "filling": 0.0, "share_on_the_near_atoms": 0.69, "largest_shares": {"Si112": 0.19, "Si115": 0.18, "C103": 0.05, "C94": 0.05}}], "included_correction_for_periodic_images_eV": 0.08, "near_atoms_angstrom": {"Si114": [1.32, -1.25, 0.49], "Si83": [0.1, -0.08, -1.91], "Si115": [0.39, 1.79, 0.7], "Si112": [-1.79, -0.44, 0.74], "C129": [1.25, -1.19, 2.37], "C68": [-1.22, 1.18, -2.43], "C94": [-2.09, -2.16, 0.02], "C103": [2.1, 2.18, 0.01], "Si143": [-0.02, 0.02, 3.06], "C101": [-0.88, 2.96, 0.03], "C95": [-3.0, 0.76, 0.04], "C97": [0.85, -2.98, -0.03], "C65": [-0.4, -1.76, -2.52], "C130": [0.43, 1.75, 2.53], "C71": [1.76, 0.48, -2.52], "C100": [3.03, -0.73, -0.02], "C127": [-1.76, -0.48, 2.59]}}, "change of HSE06's formation energy in a cell of twice the area, eV": -0.04, "higher_forms_without_the_electronic_search": {"r²SCAN": [{"eV_higher": 0.06, "net_spin_moment_mu_B": 1}, {"eV_higher": 0.12, "net_spin_moment_mu_B": 1}]}}, {"charge": "0", "formation_energy_eV": {"HSE06": 4.69, "HISS": 5.18, "r²SCAN": 4.76}, "in_HSE06": {"net_spin_moment_mu_B": 0, "atoms": [{"atom": "Si114", "bonds_angstrom": {"C100": 1.873, "C97": 1.878, "C129": 1.953}, "bond_angles_degrees": [103.6, 103.9, 114.4], "iao_charge": 0.74, "iao_charge_in_the_clean_stack": 1.06}, {"atom": "Si83", "bonds_angstrom": {"C71": 1.868, "C65": 1.873, "C68": 1.984}, "bond_angles_degrees": [104.6, 104.9, 114.0], "iao_charge": 0.74, "iao_charge_in_the_clean_stack": 1.06}, {"atom": "Si115", "bonds_angstrom": {"C130": 1.852, "C101": 1.863, "C103": 1.963}, "bond_angles_degrees": [105.5, 106.6, 112.7], "iao_charge": 0.75, "iao_charge_in_the_clean_stack": 1.05}, {"atom": "Si112", "bonds_angstrom": {"C95": 1.858, "C127": 1.866, "C94": 1.961}, "bond_angles_degrees": [105.8, 106.7, 113.2], "iao_charge": 0.73, "iao_charge_in_the_clean_stack": 1.05}], "distances_across_the_defect_angstrom": {"Si114–Si83": 2.67, "Si115–Si112": 2.81, "Si114–Si115": 3.13, "Si83–Si115": 3.16, "Si114–Si112": 3.16, "Si83–Si112": 3.19}, "largest_move_of_a_host_atom_angstrom": {"within 5 Å": 0.25, "beyond": 0.08}, "localised_orbitals": [{"eV": 1.04, "spin": "both", "filling": 1.0, "share_on_the_near_atoms": 0.79, "largest_shares": {"Si112": 0.13, "Si83": 0.12, "Si115": 0.12, "Si114": 0.11}}, {"eV": 3.08, "spin": "both", "filling": 0.0, "share_on_the_near_atoms": 0.66, "largest_shares": {"Si115": 0.17, "Si112": 0.16, "C103": 0.06, "C94": 0.05}}, {"eV": 3.39, "spin": "both", "filling": 0.0, "share_on_the_near_atoms": 0.54, "largest_shares": {"Si83": 0.14, "Si114": 0.12, "C68": 0.06, "Si112": 0.04}}], "included_correction_for_periodic_images_eV": 0.0, "near_atoms_angstrom": {"Si114": [1.29, -1.23, 0.36], "Si83": [0.18, -0.17, -1.82], "Si115": [0.26, 1.7, 0.72], "Si112": [-1.7, -0.31, 0.75], "C129": [1.23, -1.16, 2.31], "C68": [-1.19, 1.15, -2.39], "C94": [-2.05, -2.1, 0.03], "C103": [2.04, 2.14, 0.03], "Si143": [-0.03, 0.04, 3.06], "C101": [-0.91, 2.99, 0.04], "C95": [-3.03, 0.79, 0.05], "C97": [0.87, -3.01, -0.04], "C71": [1.79, 0.46, -2.54], "C65": [-0.39, -1.8, -2.55], "C100": [3.06, -0.75, -0.03], "C130": [0.42, 1.78, 2.57], "C127": [-1.78, -0.46, 2.61]}}, "change of HSE06's formation energy in a cell of twice the area, eV": -0.03, "higher_forms_without_the_electronic_search": {"HSE06": [{"eV_higher": 0.36, "net_spin_moment_mu_B": 2}], "r²SCAN": [{"eV_higher": 0.18, "net_spin_moment_mu_B": 0}, {"eV_higher": 0.24, "net_spin_moment_mu_B": 2}]}}, {"charge": "−1", "formation_energy_eV": {"HSE06": 7.41, "HISS": 8.3, "r²SCAN": 7.01}, "in_HSE06": {"net_spin_moment_mu_B": 1, "atoms": [{"atom": "Si114", "bonds_angstrom": {"C97": 1.916, "C100": 1.916, "C129": 1.973, "Si83": 2.515}, "bond_angles_degrees": [97.9, 98.0, 100.2, 100.9, 110.1, 147.4], "iao_charge": 0.74, "iao_charge_in_the_clean_stack": 1.06}, {"atom": "Si83", "bonds_angstrom": {"C71": 1.891, "C65": 1.901, "C68": 1.998, "Si114": 2.515}, "bond_angles_degrees": [98.0, 98.0, 102.4, 103.0, 112.4, 142.1], "iao_charge": 0.72, "iao_charge_in_the_clean_stack": 1.06}, {"atom": "Si115", "bonds_angstrom": {"C130": 1.882, "C101": 1.894, "C103": 1.936}, "bond_angles_degrees": [107.5, 107.9, 108.2], "iao_charge": 0.59, "iao_charge_in_the_clean_stack": 1.05}, {"atom": "Si112", "bonds_angstrom": {"C127": 1.893, "C95": 1.894, "C94": 1.938}, "bond_angles_degrees": [106.4, 108.8, 108.9], "iao_charge": 0.57, "iao_charge_in_the_clean_stack": 1.05}], "distances_across_the_defect_angstrom": {"Si114–Si83": 2.52, "Si114–Si115": 2.97, "Si115–Si112": 2.97, "Si114–Si112": 2.98, "Si83–Si115": 3.06, "Si83–Si112": 3.1}, "new_bonds_angstrom": {"Si83–Si114": 2.52}, "largest_move_of_a_host_atom_angstrom": {"within 5 Å": 0.29, "beyond": 0.08}, "hirshfeld_spins": {"Si115": 0.21, "Si112": 0.19, "Si114": 0.09, "Si83": 0.07}, "hyperfine_couplings_MHz": [{"atom": "Si115", "isotope": "Si-29", "isotropic": -353.3, "principal_values": [-413.6, -325.7, -320.5]}, {"atom": "Si112", "isotope": "Si-29", "isotropic": -311.4, "principal_values": [-364.4, -287.5, -282.5]}, {"atom": "C103", "isotope": "C-13", "isotropic": 56.0, "principal_values": [51.0, 51.3, 65.7]}, {"atom": "C94", "isotope": "C-13", "isotropic": 51.9, "principal_values": [47.3, 47.5, 61.0]}], "localised_orbitals": [{"eV": 1.71, "spin": "up", "filling": 1.0, "share_on_the_near_atoms": 0.8, "largest_shares": {"Si112": 0.14, "Si83": 0.13, "Si115": 0.12, "Si114": 0.11}}, {"eV": 1.9, "spin": "down", "filling": 1.0, "share_on_the_near_atoms": 0.79, "largest_shares": {"Si112": 0.15, "Si115": 0.13, "Si83": 0.12, "Si114": 0.1}}, {"eV": 2.31, "spin": "up", "filling": 1.0, "share_on_the_near_atoms": 0.78, "largest_shares": {"Si115": 0.2, "Si112": 0.18, "Si114": 0.07, "C103": 0.06}}, {"eV": 3.49, "spin": "down", "filling": 0.0, "share_on_the_near_atoms": 0.67, "largest_shares": {"Si115": 0.17, "Si112": 0.15, "Si114": 0.06, "Si83": 0.05}}, {"eV": 3.75, "spin": "up", "filling": 0.0, "share_on_the_near_atoms": 0.46, "largest_shares": {"Si83": 0.1, "Si114": 0.1, "C68": 0.05, "Si115": 0.04}}], "included_correction_for_periodic_images_eV": 0.08, "near_atoms_angstrom": {"Si114": [1.19, -1.14, 0.34], "Si83": [0.19, -0.17, -1.75], "Si115": [0.39, 1.7, 0.67], "Si112": [-1.68, -0.43, 0.71], "C129": [1.22, -1.15, 2.32], "C68": [-1.18, 1.14, -2.38], "Si143": [-0.04, 0.04, 3.03], "C94": [-2.13, -2.19, 0.02], "C103": [2.13, 2.22, 0.02], "C95": [-3.0, 0.75, 0.06], "C101": [-0.87, 2.97, 0.05], "C97": [0.84, -2.98, -0.03], "C100": [3.02, -0.72, -0.02], "C71": [1.78, 0.48, -2.53], "C65": [-0.4, -1.79, -2.54], "C130": [0.43, 1.78, 2.55], "C127": [-1.78, -0.47, 2.6]}}, "change of HSE06's formation energy in a cell of twice the area, eV": 0.0, "higher_forms_without_the_electronic_search": {"r²SCAN": [{"eV_higher": 0.18, "net_spin_moment_mu_B": 1}]}}, {"charge": "−2", "formation_energy_eV": {"HSE06": 10.24, "HISS": 11.6, "r²SCAN": 9.42}, "in_HSE06": {"net_spin_moment_mu_B": 0, "atoms": [{"atom": "Si114", "bonds_angstrom": {"C129": 2.039, "C100": 2.13, "C97": 2.14, "Si83": 2.452, "Si115": 2.492, "Si112": 2.509}, "iao_charge": 0.55, "iao_charge_in_the_clean_stack": 1.06}, {"atom": "Si83", "bonds_angstrom": {"C71": 1.902, "C65": 1.905, "C68": 1.961, "Si114": 2.452}, "bond_angles_degrees": [100.7, 101.6, 104.5, 104.6, 113.0, 132.5], "iao_charge": 0.63, "iao_charge_in_the_clean_stack": 1.06}, {"atom": "Si115", "bonds_angstrom": {"C130": 1.896, "C103": 1.899, "C101": 1.956, "Si114": 2.492}, "bond_angles_degrees": [100.9, 101.4, 103.7, 105.8, 112.3, 132.5], "iao_charge": 0.58, "iao_charge_in_the_clean_stack": 1.05}, {"atom": "Si112", "bonds_angstrom": {"C94": 1.901, "C127": 1.911, "C95": 1.95, "Si114": 2.509}, "bond_angles_degrees": [100.3, 102.2, 104.1, 104.8, 113.4, 132.3], "iao_charge": 0.58, "iao_charge_in_the_clean_stack": 1.05}], "distances_across_the_defect_angstrom": {"Si114–Si83": 2.45, "Si114–Si115": 2.49, "Si114–Si112": 2.51, "Si83–Si115": 3.11, "Si115–Si112": 3.13, "Si83–Si112": 3.13}, "new_bonds_angstrom": {"Si83–Si114": 2.45, "Si112–Si114": 2.51, "Si114–Si115": 2.49}, "largest_move_of_a_host_atom_angstrom": {"within 5 Å": 0.63, "beyond": 0.07}, "localised_orbitals": [{"eV": 2.26, "spin": "both", "filling": 1.0, "share_on_the_near_atoms": 0.79, "largest_shares": {"Si83": 0.17, "Si112": 0.14, "Si114": 0.12, "C129": 0.07}}, {"eV": 2.33, "spin": "both", "filling": 1.0, "share_on_the_near_atoms": 0.8, "largest_shares": {"Si115": 0.2, "Si114": 0.13, "Si112": 0.1, "C97": 0.09}}], "included_correction_for_periodic_images_eV": 0.31, "near_atoms_angstrom": {"Si114": [0.86, -0.82, 0.41], "Si83": [0.13, -0.13, -1.83], "Si115": [0.56, 1.64, 0.69], "Si112": [-1.62, -0.6, 0.72], "C129": [1.22, -1.15, 2.39], "C68": [-1.2, 1.16, -2.45], "C101": [-0.8, 2.89, 0.05], "C95": [-2.92, 0.69, 0.06], "C97": [0.79, -2.91, -0.02], "C100": [2.95, -0.67, -0.01], "Si143": [-0.03, 0.04, 3.07], "C71": [1.78, 0.49, -2.56], "C94": [-2.19, -2.27, 0.01], "C65": [-0.42, -1.79, -2.57], "C130": [0.45, 1.79, 2.58], "C103": [2.21, 2.29, 0.02], "C127": [-1.78, -0.49, 2.62]}}, "change of HSE06's formation energy in a cell of twice the area, eV": 0.08, "higher_forms_without_the_electronic_search": {"r²SCAN": [{"eV_higher": 0.21, "net_spin_moment_mu_B": 0, "new_bonds_angstrom": {"Si83–Si112": 2.52, "Si83–Si114": 2.41, "Si83–Si115": 2.47}}]}}], "to_add_to_HSE06's_formation_energies_eV": {"with C from 4H-SiC that is in equilibrium with the element Si": -0.55}, "charges_tried_and_not_held": {"r²SCAN": {"+4": "a hole lay in the stack's own filled states, wholly or in part", "+3": "a hole lay in the stack's own filled states, wholly or in part"}}, "agreement_of_the_functionals": {"formation_energies_of_one_sign": "5 of 5"}, "run_times": ["r²SCAN relaxation in our DFT code, 56 runs (279 to 280 atoms): 40 to 1,873 s each on 16 vCPUs (AMD EPYC, AMD EPYC 9755, Intel Xeon, Intel Xeon 6975P-C, Intel Xeon Platinum 8488C).", "search of the defect's forms with the learned potential PET-MAD, 2 runs (279 atoms): 444 to 566 s each on 16 vCPUs (AMD EPYC, Intel Xeon).", "r²SCAN single point with a search for lower states in our DFT code, 6 runs (279 to 280 atoms): 90 to 318 s each on 16 vCPUs (AMD EPYC, AMD EPYC 9755, Intel Xeon).", "r²SCAN rough single points on the proposed forms in our DFT code, 8 runs (279 atoms): 95 to 318 s each on 16 vCPUs (AMD EPYC, Intel Xeon).", "relaxations with a learned potential, and not DFT, 10 runs (279 atoms): 7 to 16 s each on one shared H100.", "HSE06 relaxation in our DFT code, 7 runs (279 to 280 atoms): 263 to 1,763 s each on 16 vCPUs (AMD EPYC, Intel Xeon).", "HSE06 single point with a search for lower states in our DFT code (280 atoms): 31 s on one H200.", "HSE06 single point with a search for lower states in our DFT code, 13 runs (279 atoms): 431 to 4,114 s each on 32 vCPUs (AMD EPYC, AMD EPYC 9755, Intel Xeon).", "HISS single point with a search for lower states in our DFT code, 5 runs (279 atoms): 431 to 993 s each on 32 vCPUs (AMD EPYC, Intel Xeon).", "HISS single point with a search for lower states in our DFT code (280 atoms): 70 s on one H200.", "TASK single point with a search for lower states in our DFT code, 6 runs (279 to 280 atoms): 89 to 712 s each on 16 vCPUs (AMD EPYC, Intel Xeon).", "HSE06 relaxation in our DFT code (560 atoms): 70 s on one H200.", "HSE06 relaxation in our DFT code, 5 runs (559 atoms): 35 to 81 s each on one H100."]}